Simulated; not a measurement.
{"formula": "KReO4", "space_group": "I4_1/a", "property": "surface energy and band edges", "of": {"face": "(1 0 1)", "termination": "O, with O at 1.30 Å, Re at 1.53 Å and O at 2.25 Å beneath it as cut"}, "method": {"name": "r²SCAN on a slab, with HSE06 for the band edges that are marked so", "program": "dft", "known_error": "In our tests on ten faces, ionisation energies were on average 0.4 eV off in HSE06 and 0.8 in r²SCAN, and up to 1.1 and 1.7 too low (MgO), and seven faces' affinities 0.3 and 0.4 eV off on average, and up to 0.9 and 1.2; the surface energy is untested."}, "notes": ["The band edges are the crystal's own, and leave out the face's states in the gap.", "The cut isn't flat, but goes round some atoms.", "The cut breaks 15.3 K–O (2.77 to 2.86 Å) bonds per nm², for the two new faces together.", "The slab is bare and stoichiometric. A learned potential (PET-OMat) chose its cut and starting positions, from which r²SCAN relaxed it, with its middle held. A reconstruction may have been missed.", "The values leave out spin–orbit coupling.", "The remaining notes are on the crystal's structure and ground state.", "The gap in r²SCAN is typically 20 to 30% too narrow, by our tests."], "structure": {"origin_choice": 2, "cell": {"a": 5.699, "c": 12.495}, "sites": [["K", "4a", 0, 0.25, 0.125], ["Re", "4b", 0, 0.25, 0.625], ["O", "16f", 0.1244, 0.0336, 0.7039]], "relaxed_in": "r²SCAN", "starting_structure": "a measured one from the Crystallography Open Database", "slab": {"atoms": 36, "thickness_A": 15.6, "surface_cell": {"a": 5.7, "b": 7.43, "gamma": 112.5}}}, "values": {"surface_energy_J_per_m2": 0.3, "ionisation_energy_eV": 9.17, "electron_affinity_eV": 4.59, "ionisation_energy_hse06_eV": 9.96, "electron_affinity_hse06_eV": 4.29, "gap_at_face_eV": 4.13, "filled_surface_states_above_valence_top_eV": 0.45, "tensile_surface_stress_averaged_over_directions_N_per_m": 0.1, "outer_atoms_move_out_from_slab_middle_A": {"O": -0.1}}, "ground_state": {"method": "r²SCAN", "program": "dft", "energy_above_hull_meV_per_atom": 0, "magnetic_order": "none"}, "notes_on_the_results": {"notes": ["Another cut of this face gives 0.23 J/m².", "The remaining notes are on the crystal's structure and ground state.", "An estimate puts this formula's other structure higher. It rests on a stored DFT result in the DFT code's r²SCAN+rVV10, shifted by a fit to the scale of the DFT code's r²SCAN. Only the shift depends on a structure that a learned potential relaxed."]}, "run_times": {"this_property": ["The learned potential PET-OMat, first guess at the structure, which DFT may not use (12 atoms): 11 s on 4 vCPUs (AMD EPYC).", "The learned potential PET-OMat, screening and relaxations of candidate slabs, 3 runs (at most 128 atoms): from 2.3 min (1 face) to 12 min (15 faces) on 16 vCPUs (AMD EPYC), summing to 16 min.", "r²SCAN relaxation in a fixed cell, 8 runs (9 k-points, cell with vacuum): from 9 s (24 atoms, 6 steps) to 22 s (60 atoms, 6 steps) on 16 vCPUs (AMD EPYC), summing to 1.8 min.", "r²SCAN single point, 9 runs: from 9 s (12 atoms, 4×4×4 k-mesh) to 55 s (36 atoms, 4 k-points, cell with vacuum) on 4 vCPUs, summing to 4.3 min.", "r²SCAN single point, 6 runs (cell with vacuum): from 10 s (36 atoms, 9 k-points) to 16 s (36 atoms, 12 k-points) on 16 vCPUs, summing to 79 s.", "r²SCAN single point with band energies, 4 runs (cell with vacuum): from 27 s (36 atoms, 16 k-points, bands at 38 k-points) to 30 s (60 atoms, 9 k-points, bands at 20 k-points) on 16 vCPUs (AMD EPYC), summing to 1.9 min.", "r²SCAN single point with band energies (12 atoms, 32 k-points, bands at 1 k-point): 8 s on 4 vCPUs (Intel Xeon).", "HSE06 single point, 5 runs: from 6 s (12 atoms, 32 k-points) to 22 s (36 atoms, 4 k-points, cell with vacuum) on 16 vCPUs (AMD EPYC), summing to 85 s.", "Together these used 6.4 vCPU-hours.", "These runs were for 4 cuts of its faces together."]}}